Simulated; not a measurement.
{"formula": "TiTaC2", "space_group": "R-3m", "property": "vacancy", "of": {"defect": "Ti vacancy", "charge": 0}, "method": {"name": "r²SCAN supercell, relaxed in a fixed cell", "program": "dft", "known_error": "In 25 pure metals the vacancy's energy was 0.3 eV from the measured one on average and up to 1.1 eV off; no alloy or metallic compound was checked, and of magnetic compounds only two oxides, whose O vacancies were 0.3 and 0.9 eV too high."}, "notes": ["It is in a supercell of 60 atoms that repeats every 9.3 Å.", "In the compound the chemical potential of Ti is at most its element's, and wherever it is lower, the vacancy costs less by as much.", "The values leave out spin–orbit coupling."], "caution": "The crystal's structure or ground state is in some doubt; see the notes after the results.", "values": {"formation_energy_with_its_atom_put_in_its_element_eV": 6.26, "the_same_with_no_atom_moved_eV": 6.9, "element_as": "ω-Ti (space group P6/mmm, lower in r²SCAN than its usual form)", "change_of_net_moment_muB": 0.0}, "structure": {"cell": {"a": 3.114, "c": 15.209}, "sites": [["Ti", "3a", 0, 0, 0], ["Ta", "3b", 0, 0, 0.5], ["C", "6c", 0, 0, 0.251]], "relaxed_in": "r²SCAN", "starting_structure": "a calculated one from the Materials Project"}, "ground_state": {"method": "r²SCAN", "program": "dft", "energy_above_hull_meV_per_atom": 10, "magnetic_order": "none"}, "notes_on_the_results": {"notes": ["Relaxing moves the nearest atoms: 6 C by 0.07 Å outwards.", "A learned potential (PET-OMat) gave DFT its first guess, and found no other low minimum by pushing the atoms around this vacancy. Two further starting structures for DFT had two opposite C inside the vacancy as a dimer, which published calculations find lowest in rock-salt carbides of Ti, Zr, Hf and V, though not of Nb or Ta (Smirnova et al., arXiv:2310.04841). Those gave no lower form. Also relaxed: the same site from a starting structure with a dimer, 2.37 eV higher (its largest move is C's 2.32 Å and its shortest new contact is C–C at 1.49 Å); the same site from a starting structure with a dimer, 3.00 eV higher (its largest move is C's 2.30 Å and its shortest new contact is C–C at 1.50 Å). That comparison is only on the relaxation's coarser k-points.", "The remaining notes are on the crystal's structure and ground state.", "The crystal lies 10 meV per atom above another structure of this formula, one from our own calculations in space group I4_1/amd."]}, "run_times": {"this_property": ["The learned potential PET-OMat, relaxations of a supercell with a vacancy (59 atoms, 1 defect position): 29 s on 16 vCPUs (AMD EPYC).", "r²SCAN relaxation in a fixed cell, 2 runs (3×3×3 k-mesh, 4 steps): 20 s (60 atoms) and 28 s (59 atoms) on 16 vCPUs (AMD EPYC).", "r²SCAN single point, 3 runs (59 atoms): from 27 s (3×3×3 k-mesh, spin-polarised) to 2.1 min (216 k-points) on 16 vCPUs, summing to 3.4 min.", "r²SCAN single point, 3 runs: from 5 s (4 atoms, 405 k-points) to 52 s (59 atoms, 3×3×3 k-mesh) on 4 vCPUs (Intel Xeon 6975P-C), summing to 79 s.", "r²SCAN relaxation in a fixed cell, 2 runs (59 atoms, 3×3×3 k-mesh, 6 steps): 34 to 37 s each on 16 vCPUs (AMD EPYC).", "r²SCAN single point, 4 runs (59 atoms, 3×3×3 k-mesh, spin-polarised): 33 to 45 s each on 16 vCPUs (AMD EPYC), summing to 2.5 min.", "Together these used 2.3 vCPU-hours.", "Its runs, timed or not, include those on the perfect crystal, but not any shared ones behind its element's energy."]}}